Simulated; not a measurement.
{"formula": "Pd2Au6Ga", "space_group": "P-1", "property": "orbital make-up of the electronic states", "method": {"name": "r²SCAN, with Löwdin's projections of the states", "program": "our DFT code", "known_error": "In our tests on 61 crystals, our DFT code and VASP agreed within 0.05 eV on a centre and 1 point on a share nine times in ten, but another choice of orbitals often changes a share by 10 to 60% of itself, and typically moves a centre by 0.1 eV, or by 0.3 for an early metal's d and 0.7 for a metal's p."}, "notes": ["Our DFT code projects the states on free atoms' orbitals, made orthogonal by Löwdin's method, and our own script averages over energy, so counts and shares are approximate.", "A shell's centre is the mean energy of the middle 80% of its filled states, over all its element's atoms, and its marks are the means around their 10% and 90% points. Its count includes its share of the bonds, so a formally empty shell has one too.", "Energies are from the Fermi level, and states are counted down to −12 eV, or −17 for Ga 4s and Ga 4p. A shell may have gaps between its marks, so its centre is a mean and needn't be a level. Weight in a distant band can pull a mark far out, and the centre too.", "Densities of states are of both spins, and are converged to about 5%, except beside narrow peaks and in dips. Those at the Fermi level are averaged over about 0.1 eV, so beside a steep edge they take in its tail.", "The rest of the states lies in shells that aren't named, such as most elements' outer s, or in no orbital, as between the atoms. Most metals' empty p shells aren't projected on, so their neighbours' counts and shares take in part of that weight.", "These states are calculated without spin–orbit coupling, which would split Au 5d."], "values": {"filled_shells": {"Pd 4d": {"electrons_per_atom": 9.4, "centre_eV": -2.42, "lower_mark_eV": -5.0, "upper_mark_eV": -1.1}, "Au 5d": {"electrons_per_atom": 9.7, "centre_eV": -4.43, "lower_mark_eV": -6.3, "upper_mark_eV": -2.2}, "Ga 4s": {"electrons_per_atom": 1.4, "centre_eV": -6.74, "lower_mark_eV": -9.3, "upper_mark_eV": -1.0}, "Ga 4p": {"electrons_per_atom": 2.3, "centre_eV": -4.4, "lower_mark_eV": -7.3, "upper_mark_eV": -0.6}}, "states_at_the_fermi_level_per_eV_per_atom": 0.34, "mean_states_per_eV_per_atom_in_ranges_from_the_fermi_level": {"−1.5 to 0 eV": 0.63, "−0.3 to 0 eV": 0.35, "0 to 0.3 eV": 0.34, "0 to 1.5 eV": 0.29}, "shares_at_the_fermi_level_percent": {"Pd 4d": 22, "Au 5d": 21, "Ga 4p": 14, "Ga 4s": 5, "the rest": 37}, "states_at_the_fermi_level_per_eV_per_atom_of_its_element": {"Pd 4d": 0.33, "Au 5d": 0.11, "Ga 4s": 0.16, "Ga 4p": 0.43}}, "structure": {"cell": {"a": 5.052, "b": 5.05, "c": 6.139, "alpha": 77.33, "beta": 86.58, "gamma": 80.86}, "sites": [["Pd", "2i", 0.3012, 0.6878, 0.3096], ["Au", "2i", 0.129, 0.5798, 0.7672], ["Au", "2i", 0.2346, 0.124, 0.5621], ["Au", "2i", 0.4207, 0.224, 0.1089], ["Ga", "1a", 0, 0, 0]], "relaxed_in": "r²SCAN", "starting_structure": "a calculated one from the Alexandria database"}, "ground_state": {"method": "r²SCAN", "program": "our DFT code", "energy_above_hull_meV_per_atom": 85, "magnetic_order": "none"}, "notes_on_the_results": {"notes": ["Within 1.5 eV of the Fermi level the density of states, per eV and atom and averaged over about 0.1 eV, is highest (1.69) at the lower end of that range. Within 1.5 eV of the Fermi level it is lowest (0.26) at +0.85 eV."]}, "run_times": {"this_property": ["Our DFT code, r²SCAN single point with density of states (9 atoms, 294 k-points, 2,002-point k-mesh for the density of states): 54 s on 16 vCPUs (AMD EPYC)."]}}